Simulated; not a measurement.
{"conductor": "Cu (fcc)", "boundary": "Σ11 (113)[1-10] symmetric tilt boundary", "disorientation_deg": 50.5, "guest": "P", "series": ["The resistance that guests add to the Σ11 (113)[1-10] symmetric tilt boundary of Cu (fcc)", "The resistance that P adds to conductors' grain boundaries"], "method": "Landauer transmission at zero bias between two semi-infinite perfect crystals, from plane-wave PAW DFT in our DFT code, in r²SCAN, PBEsol and LAK (the meta-GGA of Lebeda, Aschebrock and Kümmel), all on one structure. The junction's potential comes from a slab of 90 atoms, with about 15 Å or more of each crystal, k-points that span 38 Å or more, a Gaussian smearing of 0.1 eV and no search for lower electronic states. Each crystal's potential comes from a bulk run of its own. The plane waves fade out smoothly around 450 eV in r²SCAN, 360 eV in PBEsol and 570 eV in LAK. The conductance per area, G, is averaged over the electrons' energies at 300 K, with the atoms at rest, and is summed over 1,127 inequivalent k-points in r²SCAN, which the program refined. With G₁ and G₂ the perfect crystals' ballistic conductances, the specific resistance is 1/G − (1/G₁ + 1/G₂)/2, a formula that takes the arriving electrons' directions to be randomised. 1 fΩ m² is 10⁻¹⁵ Ω m². Those sizes and methods are of the cell with 4.72 guests per nm². The clean boundary has the same cutoffs, in its own repeat.", "structure_found_by": "The clean boundary is flat, ordered and at 0 K. 2,376 trials on interatomic potentials, ranked by the learned potential PET-MAD, proposed its forms. r²SCAN relaxed the best in a periodic bicrystal, whose boundaries are about 12 Å apart, and this is the lowest that ended soundly, or the simplest that ties with it. It was then set between two perfect crystals at r²SCAN's lattice, which were held at the offset of that bicrystal's grains, and r²SCAN relaxed the 18 Å between them again, in a slab with about 7 Å or more of each. At 1.18 guests per nm², a learned potential proposed the guest's sites, r²SCAN relaxed 6 of them, and the lowest sound one was taken. Each denser cell starts from that site in a smaller repeat, with no new search, so it needn't be the lowest form at its coverage, and whether it would form wasn't calculated. Every cell was relaxed as a bicrystal with guests at one of its two boundaries, whose grains could part and slide, and then between perfect crystals as the clean one was. The guests are an ordered array, and not a random one. The dilute guest had no moment over 0.1 μB, so no cell has spin.", "tests": "On 15 ordered grain boundaries in 11 conductors, 25 Å of each crystal in the slab changed the resistance by at most 0.5%. Relaxing a region about 10 Å thicker around each of those boundaries changed its resistance by at most 2%. As a second code, SIESTA with TBtrans repeated 200 of our smaller ordered boundaries in PBEsol, on the same structures and by the same formula. Of those, 95 had a guest, and 183 were drawn at random. It gave no result on 2 more. Our DFT code's whole resistance differed from SIESTA's by a median 1.3%, and by at most 20%. In seven null tests, in which the guest was the host's own atom in a shaken supercell, the resistance came within 1.5% of the clean boundary's, and our margin for a real change is twice that. Without the refined run, what the guests add in the main method moved by a median 0.2% of the clean boundary's resistance, and by at most 3%, in 51 cells of 19 cases. A null test at copper's coherent twin was then 3.6% off, so without that run the margin is 7% at a boundary that reflects under a tenth.", "lab_check": "We found no usable measurement of what a known amount of an impurity adds to a boundary's resistance. On elemental metals' clean boundaries this method missed its lab check, as in earlier studies, since real polycrystals resisted up to several times as much.", "the_dilute_site": {"about": "In r²SCAN, PBEsol and RPBE, on r²SCAN's structures, scaled to each method's lattice, at a fixed length and at 0 K. A negative energy favours the boundary over the guest's lowest site in the bulk. In 20 tests, twice the area moved such an energy by about 0.04 eV on average (3 to 6% of the mean size), and by 0.2 eV at most. The lab check above isn't of these energies.", "sort": "in place of Cu", "distance_from_the_boundary's_plane_A": 1.26, "segregation_energy_eV": {"r²SCAN": -0.25, "PBEsol": -0.23, "RPBE": -0.2}}, "by_coverage": [{"guests_per_nm2": 1.18, "guests'_spacing_along_their_rows_and_between_those_A": [9.8, 8.7], "doubts": ["Some of these results are doubtful; see the notes after them."], "results": {"r²SCAN": {"specific_resistance_fOhm_m2": 0.183, "conductance_per_fOhm_m2": 0.9397, "perfect_crystal's_ballistic_conductance_per_fOhm_m2": 1.13, "percent_of_channels_reflected": 17.2, "program's_estimate_of_the_k_sum's_error_in_the_conductance_percent": 0.6}, "PBEsol": {"specific_resistance_fOhm_m2": 0.176, "conductance_per_fOhm_m2": 0.9477, "perfect_crystal's_ballistic_conductance_per_fOhm_m2": 1.14, "percent_of_channels_reflected": 16.7, "program's_estimate_of_the_k_sum's_error_in_the_conductance_percent": 0.6}, "LAK": {"specific_resistance_fOhm_m2": 0.192, "conductance_per_fOhm_m2": 0.9303, "perfect_crystal's_ballistic_conductance_per_fOhm_m2": 1.13, "percent_of_channels_reflected": 17.8, "program's_estimate_of_the_k_sum's_error_in_the_conductance_percent": 0.7}}, "clean_boundary's_specific_resistance_fOhm_m2": {"r²SCAN": 0.065, "PBEsol": 0.0651, "LAK": 0.067}, "added_resistance_fOhm_m2": {"r²SCAN": 0.118, "PBEsol": 0.111, "LAK": 0.125}, "added_as_percent_of_the_clean": {"r²SCAN": 181, "PBEsol": 170, "LAK": 186}, "agreement": "All 3 methods with a value have it raise the resistance, by 170% to 186%.", "in_r²SCAN": {"guest's_neighbours_within_1.25_times_its_shortest_bonds_A": {"Cu": [2.34, 2.46, 2.46, 2.46, 2.48, 2.48, 2.52, 2.52, 2.59, 2.65, 2.66]}, "widening_over_the_clean_boundary_A": 0.01, "grains'_slide_from_the_start_A": 0.0, "largest_change_in_a_distance_under_3.5_A_from_the_start_A": 0.01, "guest's_Bader_charge_e": -0.55}, "notes_on_the_results": {"doubts": ["In r²SCAN and PBEsol and LAK this cell or the clean one lacks the second, refined self-consistent run, so their difference is less sure."]}}, {"guests_per_nm2": 3.14, "guests'_spacing_along_their_rows_and_between_those_A": [5.7, 5.6], "doubts": ["Some of these results are doubtful; see the notes after them."], "results": {"r²SCAN": {"specific_resistance_fOhm_m2": 0.339, "conductance_per_fOhm_m2": 0.8182, "perfect_crystal's_ballistic_conductance_per_fOhm_m2": 1.13, "percent_of_channels_reflected": 27.7, "program's_estimate_of_the_k_sum's_error_in_the_conductance_percent": 0.5}, "PBEsol": {"specific_resistance_fOhm_m2": 0.32, "conductance_per_fOhm_m2": 0.8329, "perfect_crystal's_ballistic_conductance_per_fOhm_m2": 1.14, "percent_of_channels_reflected": 26.7, "program's_estimate_of_the_k_sum's_error_in_the_conductance_percent": 0.5}, "LAK": {"specific_resistance_fOhm_m2": 0.36, "conductance_per_fOhm_m2": 0.8029, "perfect_crystal's_ballistic_conductance_per_fOhm_m2": 1.13, "percent_of_channels_reflected": 28.9, "program's_estimate_of_the_k_sum's_error_in_the_conductance_percent": 0.5}}, "clean_boundary's_specific_resistance_fOhm_m2": {"r²SCAN": 0.065, "PBEsol": 0.0651, "LAK": 0.067}, "added_resistance_fOhm_m2": {"r²SCAN": 0.274, "PBEsol": 0.255, "LAK": 0.293}, "added_as_percent_of_the_clean": {"r²SCAN": 421, "PBEsol": 392, "LAK": 437}, "agreement": "All 3 methods with a value have it raise the resistance, by 392% to 437%.", "in_r²SCAN": {"guest's_neighbours_within_1.25_times_its_shortest_bonds_A": {"Cu": [2.36, 2.45, 2.46, 2.46, 2.46, 2.46, 2.53, 2.53, 2.61, 2.61, 2.63]}, "widening_over_the_clean_boundary_A": -0.01, "grains'_slide_from_the_start_A": 0.03, "largest_change_in_a_distance_under_3.5_A_from_the_start_A": 0.08, "guest's_Bader_charge_e": -0.55}, "notes_on_the_results": {"doubts": ["In r²SCAN and PBEsol and LAK this cell or the clean one lacks the second, refined self-consistent run, so their difference is less sure."]}}, {"guests_per_nm2": 4.72, "guests'_spacing_along_their_rows_and_between_those_A": [4.4, 4.8], "doubts": ["Some of these results are doubtful; see the notes after them."], "results": {"r²SCAN": {"specific_resistance_fOhm_m2": 0.459, "conductance_per_fOhm_m2": 0.7457, "perfect_crystal's_ballistic_conductance_per_fOhm_m2": 1.13, "percent_of_channels_reflected": 34.2, "program's_estimate_of_the_k_sum's_error_in_the_conductance_percent": 0.5}, "PBEsol": {"specific_resistance_fOhm_m2": 0.427, "conductance_per_fOhm_m2": 0.765, "perfect_crystal's_ballistic_conductance_per_fOhm_m2": 1.14, "percent_of_channels_reflected": 32.7, "program's_estimate_of_the_k_sum's_error_in_the_conductance_percent": 0.4}, "LAK": {"specific_resistance_fOhm_m2": 0.495, "conductance_per_fOhm_m2": 0.7252, "perfect_crystal's_ballistic_conductance_per_fOhm_m2": 1.13, "percent_of_channels_reflected": 35.9, "program's_estimate_of_the_k_sum's_error_in_the_conductance_percent": 0.4}}, "clean_boundary's_specific_resistance_fOhm_m2": {"r²SCAN": 0.065, "PBEsol": 0.0651, "LAK": 0.067}, "added_resistance_fOhm_m2": {"r²SCAN": 0.394, "PBEsol": 0.362, "LAK": 0.428}, "added_as_percent_of_the_clean": {"r²SCAN": 606, "PBEsol": 556, "LAK": 639}, "agreement": "All 3 methods with a value have it raise the resistance, by 556% to 639%.", "in_r²SCAN": {"guest's_neighbours_within_1.25_times_its_shortest_bonds_A": {"Cu": [2.37, 2.44, 2.46, 2.46, 2.47, 2.49, 2.51, 2.55, 2.55, 2.6, 2.68]}, "widening_over_the_clean_boundary_A": 0.0, "grains'_slide_from_the_start_A": 0.09, "largest_change_in_a_distance_under_3.5_A_from_the_start_A": 0.11, "guest's_Bader_charge_e": -0.54}, "notes_on_the_results": {"doubts": ["In r²SCAN and PBEsol and LAK this cell or the clean one lacks the second, refined self-consistent run, so their difference is less sure."]}}], "the_boundary": {"about": "In r²SCAN, for the clean boundary in the periodic bicrystal. A bond joins atoms within 3.05 Å. An atom is disturbed if its neighbours lie, as a root mean square, over a tenth of the shortest bond from their places in either grain.", "lattice_constants_A": [3.576, 3.576, 3.576], "energy_J_m2": 0.348, "excess_volume_A3_per_A2": 0.14, "repeat's_area_A2": 10.6, "the_boundary's_plane_is": "a mirror", "disturbed_atoms_per_nm2": 28.3, "net_bonds_missing_per_nm2": 9.4, "shortest_distances_A": {"bicrystal": {"Cu–Cu": 2.39}, "bulk": {"Cu–Cu": 2.53}}}, "structure_at_4.72_guests_per_nm2": {"guest's_place_among_the_atoms_between_counted_from_0": 14, "repeat_in_the_plane_A": [[5.0567, 0.0, 0.0], [-1.2642, 4.1928, 0.0]], "lower_crystal": {"fills_the_heights_below_A": 2.766, "vectors_A": [[-2.5284, 0.0, 0.0], [1.2642, -4.1928, 0.0], [1.2642, -1.9058, 1.0781]], "atoms_A": [["Cu", 1.9, 3.242, 6.54]]}, "atoms_between_A": [["Cu", 0.636, 0.574, 3.299], ["Cu", 3.164, 0.573, 3.3], ["Cu", 0.635, 2.861, 4.385], ["Cu", 3.166, 2.862, 4.385], ["Cu", 1.899, 0.956, 5.451], ["Cu", 4.431, 0.956, 5.454], ["Cu", 1.898, 3.244, 6.535], ["Cu", -0.626, 3.247, 6.547], ["Cu", 3.164, 1.34, 7.599], ["Cu", 0.635, 1.336, 7.63], ["Cu", 3.173, 3.593, 8.693], ["Cu", 0.634, 3.613, 8.703], ["Cu", 4.422, 1.66, 9.821], ["Cu", 1.893, 1.722, 9.828], ["P", 1.905, 3.989, 10.77], ["Cu", -0.601, 3.994, 10.84], ["Cu", 3.164, 2.163, 12.035], ["Cu", 0.615, 2.142, 12.062], ["Cu", 1.869, 4.083, 13.137], ["Cu", -0.655, 4.075, 13.256], ["Cu", 4.402, 1.798, 14.241], ["Cu", 1.884, 1.799, 14.242], ["Cu", 0.627, 3.707, 15.346], ["Cu", 3.128, 3.709, 15.347], ["Cu", 0.613, 1.422, 16.409], ["Cu", 3.143, 1.427, 16.416], ["Cu", -0.65, 3.326, 17.489], ["Cu", 1.877, 3.325, 17.501], ["Cu", 1.878, 1.039, 18.572], ["Cu", 4.407, 1.039, 18.575], ["Cu", 0.613, 2.945, 19.647], ["Cu", 3.144, 2.945, 19.647], ["Cu", 0.615, 0.658, 20.729], ["Cu", 3.142, 0.658, 20.73]], "upper_crystal": {"fills_the_heights_above_A": 21.264, "vectors_A": [[2.5284, 0.0, 0.0], [-1.2642, 4.1928, 0.0], [-1.2642, 1.9058, 1.0781]], "atoms_A": [["Cu", 1.879, 3.326, 17.49]]}}, "run_times": ["r²SCAN relaxation between two leads, in our DFT code (29 atoms): 22 s on 16 vCPUs (AMD EPYC).", "r²SCAN relaxation of a bicrystal and its third vector, in our DFT code (176 atoms): 107 s on 32 vCPUs (AMD EPYC).", "r²SCAN relaxation of a bicrystal and its third vector, in our DFT code (176 atoms): 11 s on one H200.", "r²SCAN relaxation between two leads, in our DFT code, 3 runs (58 to 232 atoms): 76 to 232 s each on 32 vCPUs (AMD EPYC, Intel Xeon).", "r²SCAN transmission in our DFT code (360 atoms): 375 s on one H100.", "PBEsol transmission in our DFT code (360 atoms): 499 s on one H100.", "LAK transmission in our DFT code (360 atoms): 420 s on one H100.", "r²SCAN transmission in our DFT code (45 atoms): 321 s on 16 vCPUs (AMD EPYC).", "PBEsol transmission in our DFT code (45 atoms): 476 s on 16 vCPUs (Intel Xeon).", "LAK transmission in our DFT code (45 atoms): 633 s on 16 vCPUs (AMD EPYC).", "r²SCAN relaxation of a bicrystal and its third vector, in our DFT code, 4 runs (44 to 66 atoms): 45 to 115 s each on 16 vCPUs (AMD EPYC, Intel Xeon).", "r²SCAN transmission in our DFT code, 2 runs (90 to 135 atoms): 510 to 1,587 s each on 32 vCPUs (AMD EPYC, Intel Xeon).", "PBEsol transmission in our DFT code, 2 runs (90 to 135 atoms): 3,171 to 6,034 s each on 32 vCPUs (Intel Xeon).", "LAK transmission in our DFT code, 2 runs (90 to 135 atoms): 731 to 4,855 s each on 32 vCPUs (AMD EPYC, Intel Xeon)."]}